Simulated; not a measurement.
{"formula": "TeO2", "space_group": "C2/c", "property": "dielectric response", "method": {"name": "r²SCAN perturbation theory for the field, and r²SCAN+rVV10 finite displacements for the vibrations, at 0 K", "program": "dft", "known_error": "In our tests against measurements, in r²SCAN, electronic permittivities of main-group and closed-shell compounds were typically 4% too high (65 crystals), and static ones under 20 were 4% off (85, mostly measured at room temperature)."}, "notes": ["The indices and the reflectance, at normal incidence, hold well below the gap and above the vibrations, and the polarisability is by Clausius and Mossotti's relation. A single permittivity is a mean over directions, and the single index and the reflectance follow from the mean electronic permittivity. The principal indices are listed lowest first, and the birefringence is their spread.", "Tensors have x along a and y in the plane of a and b, and a Born tensor is that of the atom at its site's listed position, with a row for each direction of the field.", "The listed frequencies are harmonic, at Γ and transverse, with each degenerate set given once. Stability away from Γ wasn't calculated.", "The values leave out spin–orbit coupling.", "The remaining notes are on the crystal's structure and ground state.", "The gap in r²SCAN+rVV10 is typically 20 to 30% too narrow, by our tests."], "structure": {"cell": {"a": 7.236, "b": 4.925, "c": 5.256, "beta": 101}, "sites": [["Te", "4e", 0, 0.1785, 0.25], ["O", "8f", 0.1559, 0.0791, 0.6155]], "relaxed_in": "r²SCAN+rVV10", "starting_structure": "a calculated one from the Alexandria database"}, "values": {"static_permittivity": 11.2, "electronic_permittivity": 4.49, "ionic_permittivity": 6.71, "refractive_index": 2.12, "principal_refractive_indices": [1.911, 2.125, 2.305], "birefringence": 0.394, "reflectance_below_the_gap": 0.129, "electronic_polarisability_Å3_per_formula_unit": 5.9, "static_permittivity_tensor": [[7.75, 0, 1.36], [0, 5.26, 0], [1.36, 0, 20.6]], "electronic_permittivity_tensor": [[4.52, 0, 0.07], [0, 3.65, 0], [0.07, 0, 5.3]], "born_charges_e": [{"site": "Te", "mean": 4.22, "tensor": [[4.08, 0, 0.23], [0, 3.01, 0], [0.11, 0, 5.58]]}, {"site": "O", "mean": -2.11, "tensor": [[-2.04, -0.89, -0.12], [-0.62, -1.5, 0.27], [-0.05, 1.21, -2.79]]}], "infrared_active_frequencies_cm-1": [177, 337, 342, 486, 543, 656], "permittivity_that_each_adds": [1.65, 0.19, 3.48, 0.12, 1.05, 0.22], "other_optical_frequencies_cm-1": [116, 189, 210, 230, 260, 509, 522, 661, 699], "highest_polar_longitudinal_frequency_cm-1": 722}, "measured": ["Measured on TeO2 (alpha, tetragonal paratellurite, P41212): electronic permittivity 5.38 (single crystal, along c, 300 K, FT-IR reflectance).", "Measured on TeO2 (alpha-TeO2 tetragonal, P41212): highest zone-centre phonon 784 cm⁻¹ (single crystal, polarized Raman).", "Measured on TeO2 (P43212): highest zone-centre phonon 786 cm⁻¹ (single crystal, 85 K, Raman scattering).", "Measured on TeO2 (P41212): highest zone-centre phonon 786 cm⁻¹ (at 85 K, by Raman scattering, on a single crystal).", "Measured on TeO2 (P41212): refractive index 2.26 (at 633 nm).", "Measured on TeO2 (P41212): refractive index 2.27 (at 633 nm).", "Measured on TeO2 (tellurite, Pbca): size of the birefringence 0.35 (single crystal, at 671 nm).", "Measured on TeO2 (P41212): static permittivity 23.4 (single crystal, 298 K)."], "ground_state": {"method": "r²SCAN+rVV10", "program": "dft", "energy_above_hull_meV_per_atom": 11, "magnetic_order": "none"}, "notes_on_the_results": {"notes": ["Of the 6.71 that the ions add to the mean permittivity, 3.48 comes from the vibration at 342 cm⁻¹ (kinetic energy 84% O and 16% Te), 1.65 from that at 177 cm⁻¹ (90% O and 10% Te) and 1.05 from that at 543 cm⁻¹ (86% O and 14% Te). The polar vibrations' mean frequency, weighted by what each adds and taken over inverse squares, is 275 cm⁻¹.", "The lowest optical vibration's kinetic energy is 98% Te, and the highest one's 97% O.", "The structure's symmetry forbids piezoelectricity.", "The remaining notes are on the crystal's structure and ground state.", "The crystal lies 11 meV per atom above another structure of this formula, a measured one (COD 1530871) in space group P4_32_12, whose strongest bonds, judged by their lengths, form a three-dimensional network."]}, "run_times": {"this_property": ["r²SCAN+rVV10 finite-difference Γ-point phonons with their ground state (6 atoms, 128 k-points): 23 s on 16 vCPUs (AMD EPYC).", "r²SCAN DFPT permittivity and Born charges with their ground state (6 atoms, 128 k-points, further k-points of its own for the field's response): 8 s on 16 vCPUs (AMD EPYC).", "Together these used 8.3 vCPU-minutes."]}}